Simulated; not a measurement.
{"formula": "LaMnGe2", "space_group": "Cmcm", "property": "magnetic ground state among collinear orders", "method": {"name": "r²SCAN", "program": "dft", "known_error": "On metals of V to Ni other than oxides and halides in our tests, it told rightly whether a magnet has a net moment or is an antiferromagnet in 82 of 96, made strong magnets' net moments 14% too large on average, and gave moments to 13 of 22 that have no magnetic order. Its competing phases and elements may have used any of our builds. Put on one zero, their energies agreed within 0.13 meV per atom in nine of ten, but about one magnetic run in fifty ended in another state."}, "notes": ["The moments are spins alone, and a site's is that within a sphere whose radius is about 0.4 of its atom's shortest bond.", "Plain r²SCAN's moments in the antiferromagnetic metals that we tested were about right where the measured ones are large, but 1 to 2 μB too high where those are about 2 μB or less. Plain r²SCAN also gives moments, small or large, to many metals that have no magnetic order."], "caution": "Some of these results are doubtful; see the notes after them.", "values": {"magnetic_order": "antiferromagnetic", "kind_of_order_is_decided_in_this_method": true, "net_moment_μB_per_formula_unit": 0.0, "site_moments_μB": {"Mn": [3.71, -3.71]}, "list_of_orders": [{"order": "the ground state's order (spins opposed in all of the Mn–Mn pairs at 3.04 Å and none at 9.44 Å)", "energy_meV_per_magnetic_atom": -90}, {"order": "spins opposed in all of the Mn–Mn pairs at 3.04 Å and all at 9.44 Å", "energy_meV_per_magnetic_atom": -71}, {"order": "spins opposed in half of the Mn–Mn pairs at 3.04 Å and all at 9.44 Å", "energy_meV_per_magnetic_atom": -8.9}, {"order": "spins opposed in half of the Mn–Mn pairs at 3.04 Å and half at 9.44 Å", "energy_meV_per_magnetic_atom": -3.6}, {"order": "parallel spins", "energy_meV_per_magnetic_atom": 0}]}, "structure": {"cell": {"a": 4.288, "b": 18.602, "c": 4.265}, "sites": [["La", "4c", 0, 0.0994, 0.25], ["Mn", "4c", 0, 0.751, 0.25], ["Ge", "4c", 0, 0.3246, 0.25], ["Ge", "4c", 0, 0.4647, 0.25]], "relaxed_in": "r²SCAN", "starting_structure": "a calculated one, made by putting other elements into a structure from the Materials Project or the Crystallography Open Database and relaxing it with the learned potential PET-OMat"}, "ground_state": {"method": "r²SCAN", "program": "dft", "energy_above_hull_meV_per_atom": 15}, "notes_on_the_results": {"notes": ["By their coarse meshes of k-points, the list's energies can be several meV off.", "Spins are opposed in all of the Mn–Mn pairs at 3.02 Å and in none at 4.26 Å. The spins form alternating (100) layers, 2.1 Å apart.", "This is the lowest state found from eight collinear starts. The list's distances and energies, per Mn, are from rougher runs with fewer k-points, on the structure relaxed from parallel spins. With the two compared states relaxed and with the full k-points, this state lies 96 meV per Mn below parallel spins. The list leaves out further states, from +8.9 up."]}}